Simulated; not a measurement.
{"property": "XPS core-level shifts at a defect", "host": "fluorite CaF₂", "formula": "CaF2", "space_group": "Fm-3m", "defect": "Na on a site of Ca next to an interstitial F", "symbol": "Na_Ca–F_i(0)", "charge": 0, "series": ["Core-level shifts of Na in fluorite CaF₂"], "method": "Every value is calculated by DFT, and not measured, in the plane-wave PAW program VASP 6.6.1. The cell has 120 sites, on a lattice from r²SCAN in our DFT code, with one mean-value k-point, a cutoff of 410 eV, a finer grid for the density than usual and the PAW files Ca_sv, F and Na_pv. The start is the lowest state of this charge in an earlier search of many sites, shapes and spins, in r²SCAN and HSE06. Its relaxation is in the meta-GGA r²SCAN, as a closed shell. That state's bonds, charges and core levels are used to choose at most three atoms, within 5.5 Å of the defect. On that structure, r²SCAN, the screened hybrid HSE06 and the GGA PBEsol give each one's binding energy as the difference of two total energies (ΔSCF), without and with a whole core hole. Its electron leaves the cell, the valence electrons relax, and the atoms and the other core electrons are held. The hole has no spin, and there is no spin–orbit coupling. Such an energy holds a constant of the PAW file, so only its shift is given, from a reference in the same supercell. Our own code aligns each cell with the perfect one by its far atoms' core levels, and takes out the potential of a charged defect's images, as Kumagai and Oba's point charges (Phys. Rev. B 89, 195205) in the crystal's calculated static permittivity. Bader charges are from critic2, with the smooth valence density summed in the whole density's basins, so they can differ from all-electron ones. The warm-ups start from neutral atoms' density, which in a charged cell draws a harmless warning from VASP's mixer (BRMIX).", "definitions": "A positive shift is to a higher binding energy. It's that between two peaks of one sample, with one Fermi level, in the limit of few defects. A defect that moves the Fermi level also moves all the peaks together, which isn't counted. A charged defect's own potential is counted, with no screening by free carriers or by a nearby defect of the other sign. The initial-state part is from the Kohn–Sham core level in the ground state, and the screening part is the rest, which is negative where the electrons screen the hole better than at the reference. The final state is the one that an SCF with a closed shell reached, and there are no satellites, widths or intensities. Few atoms lie beside a dilute defect, so a shift doesn't show that its peak could be seen. A small v is a vacancy.", "lab_check": "This method missed its lab check, whose mark was a mean miss of 25%. On 36 shifts of a host's atom with one or two known bonds changed, r²SCAN's mean miss was 0.63 eV, or 56% of the measured shifts' mean size (59% in HSE06 and 52% in PBEsol). Of the 34 that were measured at 0.3 eV or more, it gave 33 the right sign and 1 almost no shift, but it gave the smaller shift of Si–H in silicon the wrong sign. All are lines of O, C, Si, Ge or As, so no metal's line was checked, and none was measured at a lone defect in a bulk crystal. They are of the same bond at a surface, at an interface or in a film, where its strain, screening and charge differ. Our shift was too large in 13 of the 14 where our defect was charged (mostly O–H), and too small in 15 of the 22 where it was neutral. On 6 shifts between two forms of a guest, mostly in heavily doped or implanted samples, r²SCAN's mean miss was 2.55 eV (89%), with every sign right. Most of that miss is from two shifts in SiO₂ between forms of opposite charge, which it made about 2.5 times too large.", "known_error": "In our tests in r²SCAN, a cell about twice as large moved 35 shifts at 16 charged defects by a mean 0.02 eV (1.5% of their mean size) and at most 0.08, and 12 shifts at 6 neutral ones by a mean 0.04 eV (6%) and at most 0.15, at a deep defect in silicon. A cutoff of 600 eV with harder PAW files for the light elements moved 20 shifts by a mean 0.01 eV (0.7%). Like atoms' core levels in the perfect cells differ by up to 0.04 eV, and mostly by under 0.01, so a shift of under 0.1 eV means little. Searching 61 defects again, with three times the random moves, found a lower state at 7 of their 183 stable charges (4%).", "lines": [{"line": "Na 1s", "atom": "Na1", "which": "the defect's own Na", "neighbours_in_r²SCAN": "8 F at 2.18 to 2.81 Å", "Bader_charge_in_r²SCAN_e": 0.9, "against": "the line of Na_Ca(-1) in the same crystal", "shift_eV": {"r²SCAN": 0.43, "HSE06": 0.52, "PBEsol": 0.39}, "agreement_between_methods": "The three methods agree on the sign. They span 0.13 eV, or 29% of their mean size.", "parts_in_r²SCAN_eV": {"initial_state": 0.56, "screening": -0.13}, "alignment_and_images_included_in_r²SCAN_eV": 0.52, "reference_sites_in_r²SCAN": [{"neighbours": "8 F at 2.42 to 2.43 Å", "Bader_charge_e": 0.91}]}, {"line": "F 1s", "atom": "F2", "which": "part of the defect itself, on no site of F's own or sharing one", "neighbours_in_r²SCAN": "2 F at 1.64 to 1.84 Å, 1 Na at 2.18 Å and 1 Ca at 2.30 Å", "Bader_charge_in_r²SCAN_e": -0.16, "against": "the line of F in the perfect crystal", "no_value": {"r²SCAN": "With the core hole, the far atoms feel about half of the usual charge or less, by a rough test of ours. So unless a filled defect level is only polarised, the valence band may have given the defect much of an electron, leaving a hole spread over the cell, whose energy this cell can't give."}}, {"line": "F 1s", "atom": "F10", "which": "of the F at and around the defect, the one with the largest negative initial-state shift, which is on or near a site of its own, 2.5 Å from the nearest part of the defect", "neighbours_in_r²SCAN": "3 Ca at 2.30 to 2.32 Å, 1 Na at 2.50 Å and 1 F at 2.89 Å", "Bader_charge_in_r²SCAN_e": -0.84, "against": "the line of F in the perfect crystal", "shift_eV": {"r²SCAN": -0.44, "HSE06": -0.4, "PBEsol": -0.45}, "agreement_between_methods": "The three methods agree on the sign. They span 0.05 eV, or 12% of their mean size.", "parts_in_r²SCAN_eV": {"initial_state": -0.45, "screening": 0.01}, "alignment_and_images_included_in_r²SCAN_eV": -0.01, "reference_sites_in_r²SCAN": [{"neighbours": "4 Ca at 2.35 Å", "Bader_charge_e": -0.85}]}], "structure_in_r²SCAN": {"shape": "One Na lies 0.36 Å from an 8-fold site of Ca, with 8 F at 2.18 to 2.81 Å. One F lies between the sites, with 2 F at 1.64 to 1.84 Å, 1 Na at 2.18 Å and 1 Ca at 2.30 Å. Those two atoms are 2.18 Å apart.", "largest_force_eV_per_Å": 0.04, "triplet_above_the_closed_shell_at_this_structure_and_k_point_eV": 1.67, "nearest_and_most_shifted_atoms": {"columns": "atom, x, y and z (Å from the defect's middle), Bader charge (e), and initial-state shift (eV; Ca 2p, F 1s and Na 1s) from its own site in the perfect crystal, or for one of the defect's own atoms from its reference", "rows": ["Na1 -0.755 -0.176 0.766 +0.90 +0.56", "F2 0.755 0.176 -0.766 -0.16 +4.51", "F3 0.727 1.812 -0.733 -0.31 +3.51", "F4 0.927 -1.644 -0.943 -0.55 +1.69", "F5 -1.976 -1.545 1.976 -0.84 -0.37", "F6 -1.942 1.285 1.934 -0.84 -0.39", "Ca7 2.362 -0.180 -2.374 +1.68 +0.19", "F8 0.853 -1.507 1.868 -0.85 -0.44", "F9 -1.864 -1.516 -0.858 -0.85 -0.44", "F10 0.912 1.309 1.889 -0.84 -0.45", "F11 -1.897 1.315 -0.918 -0.84 -0.45", "F12 0.860 1.251 -3.473 -0.85 +0.12", "F13 3.464 1.253 -0.863 -0.85 +0.13", "Ca14 -0.660 2.685 -2.327 +1.69 +0.00", "F15 3.587 -1.474 -0.889 -0.85 +0.08", "Ca16 2.321 2.684 0.659 +1.69 +0.00", "F17 0.847 3.966 -0.851 -0.75 +0.57"]}, "references": {"Na_Ca(-1)": "One Na lies on an 8-fold site of Ca, with 8 F at 2.42 to 2.43 Å."}, "primitive_cell_Å": ["2.7193 -2.7193 0.0000", "-2.7193 0.0000 -2.7193", "2.7193 2.7193 0.0000"], "supercell_matrix": [[-4, -3, -1], [-2, 2, 1], [-2, -3, -4]], "nearest_image_Å": 12.8}, "run_times": ["r²SCAN relaxation in VASP, with core levels and a triplet's single point, 2 runs (120 to 121 atoms): 1,519 to 2,040 s each on 16 vCPUs (AMD EPYC).", "r²SCAN relaxation of the perfect cell in VASP, with core levels (120 atoms): 323 s on 16 vCPUs (Intel Xeon).", "r²SCAN single point in VASP, and its Bader charges in critic2, 3 runs (120 to 121 atoms): 353 to 557 s each on 16 vCPUs (Intel Xeon).", "r²SCAN single points without a core hole and with each, in VASP, from a semilocal warm-up, 3 runs (120 to 121 atoms): 363 to 924 s each on 16 vCPUs (Intel Xeon).", "HSE06 single point without a core hole, in VASP, from a semilocal warm-up, 3 runs (120 to 121 atoms): 789 to 1,028 s each on 16 vCPUs (AMD EPYC, Intel Xeon).", "HSE06 single point with a core hole, in VASP, from a semilocal warm-up, 4 runs (120 to 121 atoms): 633 to 1,264 s each on 16 vCPUs (AMD EPYC, Intel Xeon).", "PBEsol single points without a core hole and with each, in VASP, from a semilocal warm-up, 3 runs (120 to 121 atoms): 136 to 560 s each on 16 vCPUs (AMD EPYC, Intel Xeon).", "PBEsol single point without a core hole, in VASP, from a semilocal warm-up (120 atoms): 75 s on 16 vCPUs (AMD EPYC)."]}